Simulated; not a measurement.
{"formula": "CaAs2S4", "space_group": "P1", "property": "Pockels effect", "method": {"name": "r²SCAN perturbation theory for χ⁽²⁾, the Raman tensors and the Born charges, and r²SCAN+rVV10 finite displacements for the vibrations at Γ, in a clamped cell at 0 K and at low optical frequency", "program": "The DFT code, with our own scripts for combining those by Veithen, Gonze and Ghosez's formula", "known_error": "In our tests on three crystals whose gaps in r²SCAN are under 1.5 eV, CdSe's r was 0.9 times the measured one, GaAs's 1.4 times, and CuCl's had the wrong sign."}, "notes": ["r is in Voigt's notation, with x along a and y in the plane of a and b. Symmetry gives the entries that aren't listed, and all change sign in the inverted crystal.", "Each largest value is over all polarisations of the light and directions of the field. The field's sense, which isn't given, is the one that makes r positive, and its parts' signs follow that.", "A field E changes the refractive index n by −n³rE/2.", "The electrons' and the ions' parts are given for the six largest entries only.", "The remaining notes are on the crystal's structure and ground state.", "The gap in r²SCAN+rVV10 is typically 20 to 30% too narrow, by our tests."], "values": {"largest_r_pm_per_V": 25.3, "largest_n3r_pm_per_V": 631, "largest_n3r_over_the_permittivity_along_the_field_pm_per_V": 34.7, "of_the_largest_r": {"light_polarised": "at θ = 81° from z and φ = −178° from x", "field": "at θ = 68° from z and φ = −7° from x", "electrons_part_pm_per_V": 7.58, "ions_part_pm_per_V": 17.8, "clamped_permittivity_along_the_field": 25.8, "vibrations_that_give_most": [{"frequency_cm-1": 272, "part_pm_per_V": 7.28, "kinetic_energy": "67% on S and 27% on As"}, {"frequency_cm-1": 71, "part_pm_per_V": 5.67, "kinetic_energy": "48% on As and 43% on S"}, {"frequency_cm-1": 115, "part_pm_per_V": 3.01, "kinetic_energy": "60% on As and 33% on S"}]}, "of_the_largest_n3r_over_the_permittivity": {"light_polarised": "at θ = 85° from z and φ = 177° from x", "field": "at θ = 85° from z and φ = −160° from x", "refractive_index": 2.935, "r_pm_per_V": 19.8, "electrons_part_pm_per_V": 7.98, "ions_part_pm_per_V": 11.8, "clamped_permittivity_along_the_field": 14.4, "vibrations_that_give_most": [{"frequency_cm-1": 272, "part_pm_per_V": 6.99, "kinetic_energy": "67% on S and 27% on As"}, {"frequency_cm-1": 257, "part_pm_per_V": 1.58, "kinetic_energy": "74% on S, 14% on Ca and 12% on As"}]}, "r_pm_per_V": {"r11": 22.5, "r33": -13.8, "r13": 8.85, "r31": -7.96, "r23": -5.88, "r22": 5.28, "r51": -4.65, "r53": -4.29, "r12": -2.82, "r32": 2.16, "r21": -1.68, "r42": 1.11, "r52": 1.09, "r62": 0.75, "r43": -0.74, "r61": 0.68, "r63": 0.61, "r41": 0.15}, "electrons_parts_pm_per_V": {"r11": 8.3, "r33": -3.17, "r13": -1.28, "r31": -1.05, "r23": 1.03, "r22": 2.59}, "ions_parts_pm_per_V": {"r11": 14.2, "r33": -10.6, "r13": 10.1, "r31": -6.92, "r23": -6.91, "r22": 2.7}, "refractive_indices_for_light_polarised": {"at θ = 81° from z and φ = 82° from x": 2.329, "at θ = 19° from z and φ = −160° from x": 2.73, "at θ = 73° from z and φ = −11° from x": 2.98}}, "structure": {"cell": {"a": 5.497, "b": 5.642, "c": 5.742, "alpha": 103.72, "beta": 107.04, "gamma": 91.25}, "sites": [["Ca", "1a", 0, 0, 0], ["As", "1a", 0.2275, 0.7159, 0.5678], ["As", "1a", 0.5769, 0.5596, 0.1315], ["S", "1a", 0.1615, 0.0894, 0.5517], ["S", "1a", 0.5259, 0.9359, 0.0791], ["S", "1a", 0.638, 0.6235, 0.5507], ["S", "1a", 0.9973, 0.5243, 0.1238]], "relaxed_in": "r²SCAN+rVV10", "starting_structure": "a calculated one from the Alexandria database"}, "ground_state": {"method": "r²SCAN+rVV10", "program": "dft", "energy_above_hull_meV_per_atom": 77, "magnetic_order": "none"}, "notes_on_the_results": {"notes": ["The electrons' response keeps r²SCAN's own gap, which is about 1.5 eV on its k-mesh, though a mesh can miss the band edges. The cell is clamped, as above its acoustic resonances, so the part that a piezoelectric strain adds is left out.", "The product n³r is largest for about the same light and field as r."]}, "run_times": {"this_property": ["r²SCAN DFPT Raman tensors and χ⁽²⁾ with their ground state (7 atoms, 80 k-points, 448-point k-mesh for the density and further k-points of its own for the field's response): 16 min on 16 vCPUs (Intel Xeon).", "r²SCAN+rVV10 finite-difference Γ-point phonons with their ground state (7 atoms, 144 k-points): 3.5 min on 16 vCPUs (Intel Xeon).", "r²SCAN DFPT permittivity and Born charges with their ground state (7 atoms, 144 k-points, 336-point k-mesh for the density and further k-points of its own for the field's response): 2.2 min on 16 vCPUs (Intel Xeon).", "Together these used 5.7 vCPU-hours."]}}